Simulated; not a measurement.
{"series": "Capture at the (+3/+2) level of N on an anion's site, in several hosts", "what_changes": "the host", "about": "These values are gathered from the members' own records, and the series may have further members that aren't given here. A pair of members is compared in the methods that have both. The methods disagree on it if two put it in opposite orders, each by more than any stated margin, and it's otherwise too close to tell if one is within that margin. Signs are counted likewise. A percentage is null where the mean size is within the margin. Agreement between methods doesn't show that they're right.", "quantities": [{"quantity": "the level above the valence band, in eV", "methods_and_checks": ["DFT, in supercells of 120 to 224 sites, with the screened hybrid HSE06, r²SCAN with 1/ε∞ of exact exchange (DD-r²SCAN), the middle-range hybrid HISS and plain r²SCAN. Each has its own band edges and its own curves, along the line between the two charges' minima. A small v is a vacancy. HSE06's levels passed their lab check, missing 55 measured ones, mostly in Si, Ge and GaN, by 0.13 eV on average (10% of the gap), while HISS's and r²SCAN's failed it. HSE06's differences within a host missed by 0.14 eV, nearly their own mean size, its only three in oxides were about 0.4 eV too shallow, and no gate oxide or silicon nitride was checked."], "members": [{"member": "N_O in wurtzite ZnO", "note": "+2 is never the stable charge. It's outside the gap in r²SCAN.", "HSE06": 0.72, "DD-r²SCAN": 1.3, "HISS": 1.32}, {"member": "N_O in bixbyite In₂O₃", "HSE06": 1.27, "DD-r²SCAN": 1.79, "HISS": 1.79, "r²SCAN": 0.48}, {"member": "N_O in rutile SnO₂", "note": "+3 is never the stable charge. +2 is never the stable charge. Its own record has further notes. In N_O(+3), N has left its site. In N_O(+2), N has left its site. It's outside the gap in r²SCAN.", "HSE06": 0.75, "DD-r²SCAN": 1.3}, {"member": "N_O in crystalline InGaZnO₄, with Ga and Zn ordered in rows", "note": "It lies on site 1 of O's 4 kinds (2 Ga and 2 Zn at a mean 1.99 Å in the crystal). +3 is never the stable charge. +2 is never the stable charge. Its own record has further notes.", "HSE06": 1.05, "HISS": 1.57}, {"member": "N_O in rutile GeO₂", "note": "+3 is never the stable charge. +2 is never the stable charge. Its own record has further notes. In N_O(+3), N has left its site. It's outside the gap in r²SCAN. The search for starts, in HSE06 or r²SCAN, met a state well under its own lowest N_O(+3), at this charge or another, in which the host had rearranged further or another defect had formed. That state wasn't taken as a start.", "HSE06": 0.58, "DD-r²SCAN": 1.04, "HISS": 1.3, "r²SCAN": -0.62}, {"member": "N_O in hexagonal La₂O₃", "note": "+3 is never the stable charge.", "HSE06": 1.6, "DD-r²SCAN": 2.03, "HISS": 2.08, "r²SCAN": 0.88}, {"member": "N_O in Hf₀.₅Zr₀.₅O₂ in hafnia's polar orthorhombic form, with Hf and Zr in alternate (001) planes", "note": "Its own record has further notes. In N_O(+3), N has left its site.", "HSE06": 1.75, "DD-r²SCAN": 1.89, "HISS": 2.21}, {"member": "N_O in bixbyite Y₂O₃", "note": "+3 is never the stable charge. Its own record has further notes. In N_O(+3), N has left its site.", "HSE06": 1.2, "DD-r²SCAN": 1.89, "HISS": 1.68, "r²SCAN": 0.45}, {"member": "N_O in bixbyite Sc₂O₃", "note": "+3 is never the stable charge.", "HSE06": 1.16, "DD-r²SCAN": 1.67, "HISS": 1.64}, {"member": "N_O in polar orthorhombic HfO₂", "note": "It lies on site 1 of O's 2 kinds (3 Hf at a mean 2.10 Å in the crystal). Its own record has further notes. In N_O(+3), N has left its site.", "HSE06": 1.61, "DD-r²SCAN": 1.78, "HISS": 2.07, "r²SCAN": 0.65}, {"member": "N_O in rock-salt MgO", "note": "+2 is never the stable charge. Its own record has further notes. In N_O(+3), N has left its site. It's outside the gap in r²SCAN.", "HSE06": 0.45, "DD-r²SCAN": 1.28, "HISS": 0.95, "r²SCAN": -0.57}, {"member": "N_O in θ-Al₂O₃", "note": "It lies on site 1 of O's 3 kinds (3 Al at a mean 1.83 Å in the crystal). Its own record has further notes. In N_O(+3), N has left its site. It's outside the gap in r²SCAN.", "HISS": 0.99}, {"member": "N_O in α-Al₂O₃", "note": "Its own record has further notes. In N_O(+3), N has left its site. It's outside the gap in r²SCAN.", "HSE06": 0.99, "DD-r²SCAN": 1.81, "HISS": 1.54, "r²SCAN": -0.06}]}, {"quantity": "the mean of the two charges' relaxation energies, in eV", "methods_and_checks": ["DFT, in supercells of 120 to 224 sites, with the screened hybrid HSE06, r²SCAN with 1/ε∞ of exact exchange (DD-r²SCAN), the middle-range hybrid HISS and plain r²SCAN. Each has its own band edges and its own curves, along the line between the two charges' minima. A small v is a vacancy. These missed their lab check: 20 in HSE06, mostly in GaN, were too large by 0.17 eV on average (53% of their mean), as an offset and not a factor, though changes within a host were good to 28%."], "members": [{"member": "N_O in wurtzite ZnO", "note": "+2 is never the stable charge. r²SCAN's rests on an extended curve.", "HSE06": 1.27, "DD-r²SCAN": 1.35, "HISS": 1.44, "r²SCAN": 0.98}, {"member": "N_O in bixbyite In₂O₃", "note": "HSE06's and r²SCAN's rest on an extended curve.", "DD-r²SCAN": 1.41, "HISS": 1.49, "r²SCAN": 1.12}, {"member": "N_O in rutile SnO₂", "note": "+3 is never the stable charge. +2 is never the stable charge. Its own record has further notes. In N_O(+3), N has left its site. In N_O(+2), N has left its site. r²SCAN's rests on an extended curve.", "HSE06": 1.5, "DD-r²SCAN": 1.64, "HISS": 1.72}, {"member": "N_O in crystalline InGaZnO₄, with Ga and Zn ordered in rows", "note": "It lies on site 1 of O's 4 kinds (2 Ga and 2 Zn at a mean 1.99 Å in the crystal). +3 is never the stable charge. +2 is never the stable charge. Its own record has further notes. r²SCAN's rests on an extended curve.", "HSE06": 1.47, "DD-r²SCAN": 1.59, "r²SCAN": 1.19}, {"member": "N_O in rutile GeO₂", "note": "+3 is never the stable charge. +2 is never the stable charge. Its own record has further notes. In N_O(+3), N has left its site. HSE06's, DD-r²SCAN's, HISS's and r²SCAN's rest on an extended curve. In r²SCAN the relaxation energy of N_O(+3) is from a calculated point that the curves leave out, where the carrier has partly spread."}, {"member": "N_O in hexagonal La₂O₃", "note": "+3 is never the stable charge.", "HSE06": 1.3, "HISS": 1.42, "r²SCAN": 1.12}, {"member": "N_O in Hf₀.₅Zr₀.₅O₂ in hafnia's polar orthorhombic form, with Hf and Zr in alternate (001) planes", "note": "Its own record has further notes. In N_O(+3), N has left its site. r²SCAN's rests on an extended curve.", "HSE06": 2.95, "DD-r²SCAN": 3.08, "HISS": 3.29, "r²SCAN": 2.61}, {"member": "N_O in bixbyite Y₂O₃", "note": "+3 is never the stable charge. Its own record has further notes. In N_O(+3), N has left its site. r²SCAN's rests on an extended curve.", "HSE06": 1.31, "DD-r²SCAN": 1.39, "HISS": 1.44, "r²SCAN": 1.12}, {"member": "N_O in bixbyite Sc₂O₃", "note": "+3 is never the stable charge. r²SCAN's rests on an extended curve.", "DD-r²SCAN": 1.41, "HISS": 1.49, "r²SCAN": 1.14}, {"member": "N_O in polar orthorhombic HfO₂", "note": "It lies on site 1 of O's 2 kinds (3 Hf at a mean 2.10 Å in the crystal). Its own record has further notes. In N_O(+3), N has left its site. r²SCAN's rests on an extended curve.", "HSE06": 3.09, "DD-r²SCAN": 3.25, "HISS": 3.46}, {"member": "N_O in rock-salt MgO", "note": "+2 is never the stable charge. Its own record has further notes. In N_O(+3), N has left its site. In r²SCAN the relaxation energy of N_O(+3) is from a calculated point that the curves leave out, where the carrier has partly spread.", "HSE06": 3.3, "DD-r²SCAN": 3.73, "HISS": 3.76}, {"member": "N_O in θ-Al₂O₃", "note": "It lies on site 1 of O's 3 kinds (3 Al at a mean 1.83 Å in the crystal). Its own record has further notes. In N_O(+3), N has left its site. In r²SCAN the relaxation energy of N_O(+3) is from a calculated point that the curves leave out, where the carrier has partly spread.", "HSE06": 3.54, "DD-r²SCAN": 3.94, "HISS": 3.97}, {"member": "N_O in α-Al₂O₃", "note": "Its own record has further notes. In N_O(+3), N has left its site. r²SCAN's rests on an extended curve.", "HSE06": 3.81, "DD-r²SCAN": 4.24, "HISS": 4.36, "r²SCAN": 3.29}]}, {"quantity": "the classical barrier to capturing an electron, in eV, where the level is in the gap and the curves give one under 2.5", "methods_and_checks": ["DFT, in supercells of 120 to 224 sites, with the screened hybrid HSE06, r²SCAN with 1/ε∞ of exact exchange (DD-r²SCAN), the middle-range hybrid HISS and plain r²SCAN. Each has its own band edges and its own curves, along the line between the two charges' minima. A small v is a vacancy. These missed their lab check: half of 16 in HSE06 were 0.12 to 2.3 eV where the measured activation energy is under 0.09, so a high one doesn't show that the real capture is slow."], "members": [{"member": "N_O in wurtzite ZnO", "note": "+2 is never the stable charge. HSE06's, DD-r²SCAN's and HISS's rest on an extended curve.", "HSE06": 0.04, "DD-r²SCAN": 0.07, "HISS": 0.07}, {"member": "N_O in bixbyite In₂O₃", "note": "HSE06's, DD-r²SCAN's, HISS's and r²SCAN's rest on an extended curve.", "HSE06": 0.0, "DD-r²SCAN": 0.01, "HISS": 0.01, "r²SCAN": 0.0}, {"member": "N_O in rutile SnO₂", "note": "+3 is never the stable charge. +2 is never the stable charge. Its own record has further notes. In N_O(+3), N has left its site. In N_O(+2), N has left its site. HSE06's and DD-r²SCAN's rest on an extended curve.", "HSE06": 0.04}, {"member": "N_O in crystalline InGaZnO₄, with Ga and Zn ordered in rows", "note": "It lies on site 1 of O's 4 kinds (2 Ga and 2 Zn at a mean 1.99 Å in the crystal). +3 is never the stable charge. +2 is never the stable charge. Its own record has further notes. HSE06's, DD-r²SCAN's and r²SCAN's rest on an extended curve.", "HSE06": 0.02, "DD-r²SCAN": 0.09, "HISS": 0.07, "r²SCAN": 0.02}, {"member": "N_O in rutile GeO₂", "note": "+3 is never the stable charge. +2 is never the stable charge. Its own record has further notes. In N_O(+3), N has left its site. HSE06's is 0.1 to 0.2, by where the extension begins."}, {"member": "N_O in hexagonal La₂O₃", "note": "+3 is never the stable charge. HSE06's, DD-r²SCAN's, HISS's and r²SCAN's rest on an extended curve."}, {"member": "N_O in Hf₀.₅Zr₀.₅O₂ in hafnia's polar orthorhombic form, with Hf and Zr in alternate (001) planes", "note": "Its own record has further notes. In N_O(+3), N has left its site. HSE06's, DD-r²SCAN's, HISS's and r²SCAN's rest on an extended curve.", "HSE06": 0.0, "DD-r²SCAN": 0.0, "HISS": 0.01, "r²SCAN": 0.0}, {"member": "N_O in bixbyite Y₂O₃", "note": "+3 is never the stable charge. Its own record has further notes. In N_O(+3), N has left its site."}, {"member": "N_O in bixbyite Sc₂O₃", "note": "+3 is never the stable charge."}, {"member": "N_O in polar orthorhombic HfO₂", "note": "It lies on site 1 of O's 2 kinds (3 Hf at a mean 2.10 Å in the crystal). Its own record has further notes. In N_O(+3), N has left its site. HSE06's, DD-r²SCAN's, HISS's and r²SCAN's rest on an extended curve.", "HSE06": 0.0, "DD-r²SCAN": 0.03, "HISS": 0.0, "r²SCAN": 0.0}, {"member": "N_O in rock-salt MgO", "note": "+2 is never the stable charge. Its own record has further notes. In N_O(+3), N has left its site. HSE06's is not found, as the level stops moving. DD-r²SCAN's and HISS's rest on an extended curve."}, {"member": "N_O in θ-Al₂O₃", "note": "It lies on site 1 of O's 3 kinds (3 Al at a mean 1.83 Å in the crystal). Its own record has further notes. In N_O(+3), N has left its site. HSE06's is 0.0 to 0.2, by where the extension begins."}, {"member": "N_O in α-Al₂O₃", "note": "Its own record has further notes. In N_O(+3), N has left its site. HSE06's, DD-r²SCAN's and HISS's rest on an extended curve."}]}, {"quantity": "the classical barrier to capturing a hole, in eV, where the level is in the gap and the curves give one under 2.5", "methods_and_checks": ["DFT, in supercells of 120 to 224 sites, with the screened hybrid HSE06, r²SCAN with 1/ε∞ of exact exchange (DD-r²SCAN), the middle-range hybrid HISS and plain r²SCAN. Each has its own band edges and its own curves, along the line between the two charges' minima. A small v is a vacancy. These missed their lab check: half of 16 in HSE06 were 0.12 to 2.3 eV where the measured activation energy is under 0.09, so a high one doesn't show that the real capture is slow."], "members": [{"member": "N_O in wurtzite ZnO", "note": "+2 is never the stable charge.", "HSE06": 0.05, "DD-r²SCAN": 0.0, "HISS": 0.0}, {"member": "N_O in bixbyite In₂O₃", "HSE06": 0.0, "DD-r²SCAN": 0.04, "HISS": 0.02, "r²SCAN": 0.09}, {"member": "N_O in rutile SnO₂", "note": "+3 is never the stable charge. +2 is never the stable charge. Its own record has further notes. In N_O(+3), N has left its site. In N_O(+2), N has left its site.", "HSE06": 0.09, "DD-r²SCAN": 0.01, "HISS": 0.02}, {"member": "N_O in crystalline InGaZnO₄, with Ga and Zn ordered in rows", "note": "It lies on site 1 of O's 4 kinds (2 Ga and 2 Zn at a mean 1.99 Å in the crystal). +3 is never the stable charge. +2 is never the stable charge. Its own record has further notes.", "HSE06": 0.02, "DD-r²SCAN": 0.01, "HISS": 0.0}, {"member": "N_O in rutile GeO₂", "note": "+3 is never the stable charge. +2 is never the stable charge. Its own record has further notes. In N_O(+3), N has left its site."}, {"member": "N_O in hexagonal La₂O₃", "note": "+3 is never the stable charge.", "HSE06": 0.02, "DD-r²SCAN": 0.09, "HISS": 0.08, "r²SCAN": 0.01}, {"member": "N_O in Hf₀.₅Zr₀.₅O₂ in hafnia's polar orthorhombic form, with Hf and Zr in alternate (001) planes", "note": "Its own record has further notes. In N_O(+3), N has left its site."}, {"member": "N_O in bixbyite Y₂O₃", "note": "+3 is never the stable charge. Its own record has further notes. In N_O(+3), N has left its site.", "HSE06": 0.0, "DD-r²SCAN": 0.05, "HISS": 0.01}, {"member": "N_O in bixbyite Sc₂O₃", "note": "+3 is never the stable charge. DD-r²SCAN's rests on an extended curve.", "HSE06": 0.01, "DD-r²SCAN": 0.01, "HISS": 0.0}, {"member": "N_O in polar orthorhombic HfO₂", "note": "It lies on site 1 of O's 2 kinds (3 Hf at a mean 2.10 Å in the crystal). Its own record has further notes. In N_O(+3), N has left its site."}, {"member": "N_O in rock-salt MgO", "note": "+2 is never the stable charge. Its own record has further notes. In N_O(+3), N has left its site."}, {"member": "N_O in θ-Al₂O₃", "note": "It lies on site 1 of O's 3 kinds (3 Al at a mean 1.83 Å in the crystal). Its own record has further notes. In N_O(+3), N has left its site."}, {"member": "N_O in α-Al₂O₃", "note": "Its own record has further notes. In N_O(+3), N has left its site."}]}]}